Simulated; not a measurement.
{"formula": "Rh2CuZn8", "space_group": "Immm", "property": "relaxed structure and formation energy", "method": {"name": "r²SCAN", "program": "dft", "known_error": "On alloys and other crystals with few anions or none in our tests, it missed measured formation enthalpies by 0.05 eV per atom and volumes by 1.5% on average. Its competing phases and elements may have used any of our builds. Put on one zero, their energies agreed within 0.13 meV per atom in nine of ten, but about one magnetic run in fifty ended in another state."}, "notes": ["The hull is built from a list of measured and predicted phases of these elements, in the same method. Most of those were relaxed by a learned potential and then loosely by DFT, which in a few left the potential's cell as it was.", "In our tests the cohesive energies of 22 transition metals missed by 0.4 eV per atom on average, and a compound carries its elements' errors in proportion.", "The states at the Fermi level are averaged over about 0.1 eV.", "A label such as Zn1 counts that element's sites, in the structure's order.", "The formation energy is relative to fcc Rh, fcc Cu and hcp Zn.", "Our list of phases has no other structure of this formula, so none was compared."], "values": {"formation_energy_eV_per_atom": -0.227, "energy_above_hull_meV_per_atom": 86, "cohesive_energy_eV_per_atom": 2.64, "band_gap_eV": 0.0, "states_at_fermi_level_per_eV_per_atom": 0.31, "unenhanced_sommerfeld_coefficient_mJ_per_K2_per_mol_of_atoms": 0.73, "density_g_per_cm3": 8.66, "volume_Å3_per_atom": 13.82, "magnetic_order": "none", "dimensions_of_bonding": 3, "is_polar": false, "nearest_neighbours_Å": {"Cu–Zn": 2.4, "Zn–Zn": 2.53, "Rh–Zn": 2.54}, "neighbours": {"Rh": "12 Zn at 2.54 to 2.98 Å [distorted anticuboctahedron]", "Cu": "12 Zn (4 at 2.40, 4 at 2.67 and 4 at 2.93 Å) [cuboctahedron]", "Zn1": "7 Zn (1 at 2.53, 2 at 2.67 and 4 at 2.71 Å), 2 Cu at 2.67 Å and 2 Rh at 2.73 Å", "Zn2": "8 Zn (4 at 2.66, 2 at 2.67 and 2 at 2.73 Å), 4 Rh (2 at 2.69 and 2 at 2.98 Å) and 2 Cu at 2.93 Å", "Zn3": "1 Cu at 2.40 Å, 3 Rh (2 at 2.54 and 1 at 2.63 Å) and 6 Zn at 2.62 to 2.73 Å"}, "shortest_distances_of_other_pairs_Å": {"Rh–Cu": 3.8, "Rh–Rh": 3.87}, "lowest_mixture_of_other_formulas": [{"formula": "RhZn3", "space_group": "I4/mmm", "share_of_atoms": 0.669, "formation_energy_eV_per_atom": -0.386, "structure_is_from": "Alexandria"}, {"formula": "Cu5Zn8", "space_group": "I-43m", "share_of_atoms": 0.236, "formation_energy_eV_per_atom": -0.126, "structure_is_from": "the Materials Project"}, {"formula": "Rh2Zn11", "space_group": "I-43m", "share_of_atoms": 0.095, "formation_energy_eV_per_atom": -0.275, "structure_is_from": "the Materials Project"}], "energy_above_that_mixture_meV_per_atom": 86}, "structure": {"cell": {"a": 4.134, "b": 5.918, "c": 12.427}, "sites": [["Rh", "4i", 0, 0, 0.3057], ["Cu", "2a", 0, 0, 0], ["Zn", "4h", 0, 0.2139, 0.5], ["Zn", "4j", 0.5, 0, 0.1666], ["Zn", "8l", 0, 0.2787, 0.1406]], "relaxed_in": "r²SCAN", "before_relaxation": {"source": "a calculated one from the Alexandria database", "space_group": "Immm", "cell": {"a": 4.151, "b": 6.262, "c": 12.25}, "sites": [["Rh", "4i", 0, 0, 0.3009], ["Cu", "2a", 0, 0, 0], ["Zn", "4h", 0, 0.2035, 0.5], ["Zn", "4j", 0.5, 0, 0.1597], ["Zn", "8l", 0, 0.285, 0.1405]]}}, "notes_on_the_results": {"notes": ["DFT reaches this structure both by itself and after a learned potential has taken the relaxation's first steps. No distortion of lower symmetry was looked for, except any that an order of spins or orbitals brings, so the crystal may be unstable against one.", "No lower state came from starting with parallel or opposed spins."]}, "run_times": {"relaxation_and_ground_state": ["The learned potential PET-MAD, first guess at the structure, which DFT may not use (11 atoms): 13 s on 4 vCPUs (Intel Xeon).", "r²SCAN single point, 8 runs (11 atoms): from 17 s (192 k-points, light settings) to 43 s (576 k-points) on 4 vCPUs (Intel Xeon), summing to 3.4 min.", "r²SCAN single point, 4 runs (22 atoms, 96 k-points, spin-polarised, light settings): 19 to 24 s each on 16 vCPUs (Intel Xeon), summing to 85 s.", "r²SCAN relaxation, 5 runs (11 atoms): from 8 s (243 k-points, 2 steps) to 41 s (576 k-points, 7 steps) on 16 vCPUs (Intel Xeon), summing to 1.7 min.", "r²SCAN relaxation, 2 runs (11 atoms, 120 k-points): 14 s (2 steps) and 41 s (8 steps) on 4 vCPUs (Intel Xeon).", "r²SCAN single point with band energies (11 atoms, 320 k-points, bands at 249 k-points): 20 s on 16 vCPUs (Intel Xeon).", "Together these used 73 vCPU-minutes."]}}